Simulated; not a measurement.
{"formula": "CuMg30ZnO32", "space_group": "P4/mmm", "property": "refractive index and optical absorption", "method": {"name": "r²SCAN by independent particles, moved to HSE06's gap, without excitons, local fields, phonons or spin–orbit coupling", "program": "dft", "known_error": "We have no test on magnets, and in our tests on 54 other crystals with direct gaps over 1.2 eV, it missed the refractive index measured below the gap by 3% on average."}, "notes": ["The onsets share the error of HSE06's gap. In our tests on nine magnetic oxides of copper, HSE06's gap was always wider than the measured one, by 1.4 eV on average.", "The remaining notes are on the crystal's structure and ground state.", "r²SCAN can choose the wrong magnetic order, or give one to a crystal that really has none."], "caution": "Some of these results are doubtful; see the notes after them.", "structure": {"cell": {"a": 8.428, "c": 8.388}, "sites": [["Cu", "1a", 0, 0, 0], ["Mg", "1c", 0.5, 0.5, 0], ["Mg", "1d", 0.5, 0.5, 0.5], ["Mg", "2e", 0, 0.5, 0.5], ["Mg", "2f", 0, 0.5, 0], ["Mg", "4j", 0.2494, 0.2494, 0], ["Mg", "4k", 0.2498, 0.2498, 0.5], ["Mg", "8s", 0.2505, 0, 0.2479], ["Mg", "8t", 0.25, 0.5, 0.2498], ["Zn", "1b", 0, 0, 0.5], ["O", "2g", 0, 0, 0.2394], ["O", "2h", 0.5, 0.5, 0.2505], ["O", "4i", 0, 0.5, 0.2515], ["O", "4l", 0.2575, 0, 0], ["O", "4m", 0.2498, 0, 0.5], ["O", "4n", 0.2508, 0.5, 0], ["O", "4o", 0.2498, 0.5, 0.5], ["O", "8r", 0.2494, 0.2494, 0.2502]], "relaxed_in": "r²SCAN", "starting_structure": "a calculated one from the Materials Project"}, "values": {"refractive_index_at_long_wavelengths": 1.66, "electronic_permittivity": 2.76, "refractive_index_at_589_nm": 1.68, "refractive_index_at_589_nm_by_polarisation": {"across c": 1.67, "along c": 1.7}, "birefringence_at_long_wavelengths": 0.025, "birefringence_at_589_nm": 0.03, "abbe_number": 67, "onset_of_direct_absorption_at_1_per_μm_eV": 4.34, "onset_above_band_gap_eV": 0.96, "onset_of_direct_absorption_at_10_per_μm_eV": 8.17, "direct_absorption_at_589_nm_per_μm": 0, "efficiency_of_an_ideal_solar_cell_0.5_μm_thick_by_direct_absorption_percent": 0.0}, "ground_state": {"method": "r²SCAN", "program": "dft", "energy_above_hull_meV_per_atom": 11, "magnetic_order": "antiferromagnetic"}, "notes_on_the_results": {"notes": ["Every transition is moved up by 2.55 eV, which makes the least direct gap 3.39 eV, as in HSE06. That is also its band gap, to within 0.02 eV. The calculated cell, of 128 atoms, is nearly 64 copies of a smaller one, whose bands it folds together, so the least direct gap here may be an indirect gap of that smaller cell.", "The transition across r²SCAN's least direct gap is forbidden or nearly so: its Kane energy 2|p|²/m is under 0.01 eV. No transition at that point up to 3.0 eV higher has a mean Kane energy of 1 eV.", "Direct absorption that is under 1 per μm, but can still matter in a thick piece, begins at the least direct gap of 3.39 eV.", "Some polarisation reaches 1 per μm at 4.33 eV, but from 4.46 to 4.96 eV none does, and only at 5.14 eV do they all. By axis, it is first reached at 5.14 eV across c and 4.33 eV along c. In between, the strongest absorption falls back to 0.00 per μm, at 4.79 eV.", "Up to 10 eV, the mean ε₂, smoothed by 0.1 eV, has peaks of 0.18 at 4.4 eV, 0.40 at 5.8 eV and 0.92 at 9.1 eV.", "The shift exceeds the gap that it corrects, so the strength of the absorption near the edge is uncertain. Where that absorption is strong, the index is uncertain too, even at long wavelengths. In a magnet one shift for all transitions is crude, and those within an ion's own shell, which colour many such crystals, are missing.", "A weaker band lies below the main absorption, and the onset at 1 per μm may be either's.", "The remaining notes are on the crystal's structure and ground state.", "The spins lie 8.4 Å or more apart and hardly couple, so they would be paramagnetic at all but the lowest temperatures.", "Without a U, the gap in r²SCAN of a compound with moments on an open d shell can be several times too narrow."]}, "run_times": {"this_property": ["HSE06 single point with band energies (128 atoms, 4 k-points, bands at 3 k-points, spin-polarised): 86 s on 32 vCPUs (AMD EPYC).", "r²SCAN single point with independent-particle optics (128 atoms, 75 k-points, 819 bands, k·p interpolation between the k-points, spin-polarised): 8.7 min on 16 vCPUs (AMD EPYC).", "r²SCAN single point with independent-particle optics (128 atoms, 75 k-points, 1 k-point for the optics, 150 empty bands, spin-polarised): 7.0 min on 16 vCPUs (AMD EPYC).", "Together these used 5.0 vCPU-hours."]}}